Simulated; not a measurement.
{"material": "GaN with Ca on 8.33% of the cation sites and Zr on 8.33% of the cation sites, as a (0001) film at +2% biaxial strain", "series": ["GaN with 4 X on cation sites and 4 Zr on cation sites, in a cell of 48 formula units, as a film at +2% strain: the element X changes", "GaN with 4 Ca on cation sites and 4 X on cation sites, in a cell of 48 formula units, as a film at +2% strain: the element X changes", "GaN with 4 Ca on cation sites and 4 Zr on cation sites, in a cell of 48 formula units, as a film: the strain changes", "GaN with n Ca on cation sites and n Zr on cation sites, in a cell of 48 formula units, as a film at +2% strain: the number n changes"], "method": "Plane-wave PAW DFT in our DFT code, with static nuclei, in a neutral periodic cell of 48 formula units, Ga40Ca4Zr4N48. Structures were searched with the learned potential PET-MAD, which also proposed the steps, and relaxed on r²SCAN+rVV10's forces at the k-point (¼, ¼, ¼). Values in r²SCAN, PBEsol and LDA are each relaxed again in that functional, on its own lattice, and HSE06's are single points on the r²SCAN+rVV10 structures. Energies, gaps and charges are taken on four k-points that include Γ, after a search for lower electronic states, which also tries spin in the main method, and in the others if the gap is narrow. A gap is between the last filled and the first empty level there, a defect's included. The smooth cutoff is centred at 570 eV, or 510 eV in HSE06. The film is a bulk cell with no surfaces, whose plane is held at this strain from the same composition's stress-free wurtzite phase (positive is tensile). Its height is free. The cations are in one fixed quasi-random arrangement. Coordinations are Hoppe's effective ones, with their weighted bond lengths. The dopants' and vacancies' sites aren't searched again in the reversed state, so it can differ in energy. Uniform reversal is a climbing elastic band on which the columns of atoms along c are held in step. The atoms are otherwise free. A barrier is its top over the starting state. That top wasn't tested for a second unstable direction, so a lower way may lie beside it. The polarisation is half the charge that a reversal moves along c, by Berry phases. Those phases, and the images' and the reversed state's energies, are at (¼, ¼, ¼). The steepest slope is the field along c at which the band's own path would run downhill throughout. Nothing is relaxed in a field, so it only estimates the intrinsic coercive field. Real films switch by nuclei and moving walls, at lower fields. The free path holds no atoms, and its barrier depends on the cell's size. It was searched with PET-MAD, on which its way between the saddles rests. The other methods have only the saddle that is highest in the main one.", "known_errors": ["The checks against measurements give mean differences, for r²SCAN+rVV10 unless another method is named. Our marks were set beforehand. A value's is in brackets, and changes between compositions or stresses have to be within 50% of their size, with 80% going the right way.", "The polarisation, against the remanent one of AlScN, AlBN, AlYN, AlGdN, GaScN and ZnMgO films: 7% off on 15 values (mark 10%); the changes are 37% off; 6 of 6 go the right way. This met our marks.", "The steepest slope of a uniform reversal's energy against its polarisation, in stress-free cells, against alloy films' coercive fields: 4.0 times as large on 9 values (mark 50%). This missed our marks. In clamped AlScN it's 6 times. Films switch by nuclei and moving walls.", "That slope's relative changes, against those of coercive fields: the changes are 39% off; 12 of 14 go the right way. This met our marks.", "Barriers have no measured values. Other dopants weren't checked, nor the effects of vacancies.", "VASP's r²SCAN+rVV10 differs by 1% on 6 barriers (of 228 meV per formula unit on average).", "In undoped crystals, on 24 barriers (of 409 meV per formula unit on average), the differences from the RPA are 3% for r²SCAN+rVV10, 4% for r²SCAN, 8% for PBEsol, 4% for LDA and 2% for HSE06.", "The free path is searched twice, the second time harder, and the lower sound one is kept. ", "Our DFT code warns that the Berry phases' mesh is coarse, but 2×2×4 k-points changed 7 polarisations by 0.2% at most.", "Another quasi-random arrangement of the dopants changed 12 uniform barriers by 4% on average, and 19 meV per formula unit at most."], "starting_state": {"r²SCAN+rVV10": {"a_A": 3.331, "c_A": 5.149, "c_over_a": 1.546, "mean_u": 0.3885, "least_and_most_buckling_of_a_column_A": [0.28, 0.66], "volume_per_cation_site_A3": 24.74, "by_element": {"Ga": {"coordination": 3.9, "bond_A": 1.971, "bader_charge_e": 1.64}, "Ca": {"coordination": 4.0, "bond_A": 2.291, "bader_charge_e": 1.47}, "Zr": {"coordination": 4.1, "bond_A": 2.091, "bader_charge_e": 2.32}, "N": {"coordination": 3.8, "bond_A": 1.987, "bader_charge_e": -1.68}}, "mean_stress_in_the_plane_GPa": 6.5}, "gap_eV": {"r²SCAN+rVV10": 1.89, "HSE06": 2.75}}, "uniform_reversal": {"by the layered hexagonal structure": {"motion": "Each buckled layer flattens, and buckles the other way.", "barrier_meV_per_formula_unit": {"r²SCAN+rVV10": 343.4, "r²SCAN": 346.7, "PBEsol": 320.8, "LDA": 332.0, "HSE06": 352.7}, "polarisation_uC_per_cm2": {"r²SCAN+rVV10": 114.4, "r²SCAN": 114.3, "PBEsol": 114.3, "LDA": 116.0}, "steepest_slope_as_a_field_there_and_back_MV_per_cm": {"r²SCAN+rVV10": [28.3, 27.6], "r²SCAN": [28.5, 27.8], "PBEsol": [26.4, 25.7], "LDA": [27.7, 27.1]}, "reversed_state's_energy_meV_per_formula_unit": {"r²SCAN+rVV10": 10.5, "r²SCAN": 10.5, "PBEsol": 10.2, "LDA": 10.2}, "r²SCAN+rVV10": {"anions'_mean_travel_against_the_cations_A": 1.145, "effective_charge_of_an_anion_over_that_travel_e": -3.08, "images": {"charge_switched_uC_per_cm2": [0.0, 6.3, 18.7, 37.7, 60.2, 86.0, 114.1, 140.3, 166.0, 188.8, 208.5, 221.7, 228.7], "energy_meV_per_formula_unit": [0.0, 14.0, 58.9, 137.3, 231.4, 311.7, 343.5, 315.7, 239.6, 146.6, 67.2, 23.3, 10.5], "largest_force_left_eV_per_A": 0.02}}, "top": {"r²SCAN+rVV10": {"a_A": 3.331, "c_A": 4.832, "c_over_a": 1.451, "mean_u": 0.4998, "least_and_most_buckling_of_a_column_A": [-0.01, 0.01], "volume_per_cation_site_A3": 23.22, "by_element": {"Ga": {"coordination": 3.3, "bond_A": 1.909, "bader_charge_e": 1.68}, "Ca": {"coordination": 4.4, "bond_A": 2.233, "bader_charge_e": 1.41}, "Zr": {"coordination": 4.3, "bond_A": 2.082, "bader_charge_e": 2.33}, "N": {"coordination": 3.2, "bond_A": 1.932, "bader_charge_e": -1.71}}, "mean_stress_in_the_plane_GPa": -8.1}, "gap_eV": {"r²SCAN+rVV10": 1.74, "HSE06": 2.53}}}}, "lowest_free_path_found": {"search": "PET-MAD relaxed 10 paths, towards 1 reversed state. The one that was kept, by its r²SCAN+rVV10 top, began as the route by the layered hexagonal structure, taken by single columns. It has 18 high summits in PET-MAD, of which r²SCAN+rVV10 refined 1.", "barrier_meV_per_formula_unit": {"r²SCAN+rVV10": 81.9, "r²SCAN": 77.9, "PBEsol": 76.1, "LDA": 81.0, "HSE06": 76.8}, "r²SCAN+rVV10": {"barrier_eV_per_cell": 3.93, "barrier_over_the_lowest_uniform_one": 0.24, "columns_at_the_top": {"under a fifth of the way": 9, "on their way": 1, "over four fifths of the way": 14}}, "top": {"r²SCAN+rVV10": {"a_A": 3.331, "c_A": 5.19, "c_over_a": 1.558, "mean_u": 0.5196, "least_and_most_buckling_of_a_column_A": [-0.69, 0.66], "volume_per_cation_site_A3": 24.94, "by_element": {"Ga": {"coordination": 3.9, "bond_A": 1.963, "bader_charge_e": 1.64}, "Ca": {"coordination": 4.0, "bond_A": 2.292, "bader_charge_e": 1.47}, "Zr": {"coordination": 4.0, "bond_A": 2.088, "bader_charge_e": 2.32}, "N": {"coordination": 3.7, "bond_A": 1.979, "bader_charge_e": -1.69}}, "mean_stress_in_the_plane_GPa": 4.4}, "gap_eV": {"r²SCAN+rVV10": 1.85, "HSE06": 2.66}}}, "changes": {"from": "GaN with Ca on 8.33% of the cation sites and Zr on 8.33% of the cation sites, as a (0001) film at 0% biaxial strain", "the barrier to uniform reversal by the layered hexagonal structure, in meV per formula unit": {"r²SCAN+rVV10": -91.6, "r²SCAN": -84.8, "PBEsol": -89.0, "LDA": -95.2, "HSE06": -86.5, "methods_agree_on_the_sign": "yes"}, "the barrier on the lowest free path found, in meV per formula unit": {"r²SCAN+rVV10": -11.9, "r²SCAN": -10.7, "PBEsol": -10.7, "LDA": -11.8, "HSE06": -9.6, "methods_agree_on_the_sign": "yes"}, "the polarisation that reverses by the layered hexagonal structure, in μC/cm²": {"r²SCAN+rVV10": -8.7, "r²SCAN": -8.4, "PBEsol": -8.7, "LDA": -9.2, "methods_agree_on_the_sign": "yes"}}, "r²SCAN+rVV10_structure_at_the_top_by_the_layered_hexagonal_structure": {"cell_A": [[9.994, 0.0, 0.0], [0.0, 11.54, 0.0], [0.0, 0.0, 9.664]], "fractional_positions": {"Ga": "0.0060 0.9994 0.9746; 0.1665 0.2448 0.9753; 0.9991 0.1633 0.2175; 0.1651 0.4114 0.2151; 0.9907 0.9991 0.4695; 0.1553 0.2486 0.4683; 0.9959 0.1665 0.7267; 0.1572 0.4053 0.7251; 0.0056 0.5010 0.9691; 0.1639 0.7572 0.9517; 0.0054 0.6716 0.2210; 0.1643 0.9219 0.2357; 0.9932 0.5009 0.4756; 0.1591 0.7502 0.4917; 0.9977 0.6649 0.7235; 0.1584 0.9247 0.7082; 0.3271 0.9989 0.9721; 0.4938 0.2506 0.9618; 0.3322 0.1697 0.2293; 0.4965 0.4071 0.2185; 0.5071 0.2485 0.4841; 0.3272 0.1615 0.7152; 0.3294 0.4962 0.9580; 0.4995 0.7493 0.9487; 0.4982 0.9261 0.2244; 0.5090 0.7508 0.4966; 0.5045 0.9245 0.7197; 0.8354 0.2550 0.9646; 0.6635 0.1648 0.2093; 0.6741 0.9988 0.4722; 0.8301 0.2457 0.4792; 0.6693 0.1619 0.7352; 0.8412 0.4176 0.7243; 0.6676 0.5023 0.9558; 0.8429 0.7463 0.9677; 0.8370 0.9204 0.2080; 0.6725 0.5009 0.4922; 0.8379 0.7545 0.4775; 0.6831 0.6753 0.7234; 0.8379 0.9187 0.7368", "Ca": "0.3349 0.0042 0.4718; 0.5091 0.4098 0.7294; 0.3321 0.6707 0.7248; 0.6642 0.9996 0.9727", "Zr": "0.3292 0.6690 0.2175; 0.3278 0.4884 0.4798; 0.8341 0.4139 0.2215; 0.6677 0.6716 0.2232", "N": "0.0002 0.0026 0.2200; 0.1617 0.2475 0.2134; 0.9949 0.1640 0.4735; 0.1446 0.4102 0.4613; 0.9961 0.0054 0.7241; 0.1612 0.2441 0.7300; 0.9962 0.1669 0.9707; 0.1670 0.4133 0.9786; 0.0093 0.5073 0.2185; 0.1611 0.7587 0.2206; 0.9973 0.6629 0.4732; 0.1453 0.9090 0.4672; 0.0023 0.4988 0.7259; 0.1453 0.7630 0.7232; 0.0061 0.6635 0.9711; 0.1657 0.9178 0.9771; 0.3307 0.0043 0.2200; 0.4996 0.2460 0.2211; 0.3300 0.1961 0.4693; 0.5157 0.4143 0.4719; 0.3282 0.9966 0.7234; 0.4985 0.2242 0.7243; 0.3318 0.1654 0.9751; 0.4971 0.4207 0.9747; 0.3316 0.4888 0.2362; 0.4980 0.7631 0.2227; 0.3339 0.6717 0.4656; 0.5206 0.9085 0.4772; 0.3127 0.4855 0.6994; 0.5255 0.7582 0.7231; 0.3303 0.6618 0.9783; 0.4779 0.9059 0.9667; 0.6682 0.0004 0.2246; 0.8332 0.2407 0.2233; 0.6682 0.1640 0.4707; 0.8320 0.4144 0.4634; 0.6756 0.0000 0.7205; 0.8319 0.2545 0.7212; 0.6671 0.1902 0.9733; 0.8372 0.4217 0.9826; 0.6547 0.4952 0.2186; 0.8448 0.7551 0.2241; 0.6730 0.6641 0.4630; 0.8335 0.9151 0.4674; 0.6931 0.5147 0.7289; 0.8419 0.7550 0.7211; 0.6694 0.6685 0.9831; 0.8538 0.9055 0.9770"}}, "run_times": ["one route's r²SCAN+rVV10 relaxations and elastic bands in our DFT code, with starts and steps from PET-MAD (96 atoms): 694 s on 8 vCPUs (AMD EPYC 9755).", "a search for paths with PET-MAD, and its r²SCAN+rVV10 saddles in our DFT code, 2 runs (96 atoms): 1,937 to 5,348 s each on 16 vCPUs (Intel Xeon 6975P-C, Intel Xeon Platinum 8488C).", "r²SCAN+rVV10 single points in our DFT code, with a search for lower electronic states and Bader charges (96 atoms): 682 s on 8 vCPUs (AMD EPYC 9755).", "the phases, bands and saddle relaxed again in r²SCAN, in our DFT code, with steps from PET-MAD (96 atoms): 610 s on 8 vCPUs (AMD EPYC 9755).", "r²SCAN single points in our DFT code, with a search for lower electronic states (96 atoms): 290 s on 8 vCPUs (AMD EPYC 9755).", "the phases, bands and saddle relaxed again in PBEsol, in our DFT code, with steps from PET-MAD (96 atoms): 425 s on 8 vCPUs (AMD EPYC 9755).", "PBEsol single points in our DFT code, with a search for lower electronic states (96 atoms): 89 s on 8 vCPUs (AMD EPYC 9755).", "the phases, bands and saddle relaxed again in LDA, in our DFT code, with steps from PET-MAD (96 atoms): 546 s on 8 vCPUs (AMD EPYC 9755).", "LDA single points in our DFT code, with a search for lower electronic states (96 atoms): 90 s on 8 vCPUs (AMD EPYC 9755).", "HSE06 single points in our DFT code, with a search for lower electronic states (96 atoms): 33 s on one H100.", "r²SCAN+rVV10 single points in our DFT code, with a search for lower electronic states and Berry phases (96 atoms): 659 s on 8 vCPUs (AMD EPYC 9755).", "r²SCAN single points in our DFT code, with a search for lower electronic states and Berry phases (96 atoms): 578 s on 8 vCPUs (AMD EPYC 9755).", "PBEsol single points in our DFT code, with a search for lower electronic states and Berry phases (96 atoms): 155 s on 8 vCPUs (AMD EPYC 9755).", "LDA single points in our DFT code, with a search for lower electronic states and Berry phases (96 atoms): 186 s on 8 vCPUs (AMD EPYC 9755)."]}